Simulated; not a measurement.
{"formula": "Sc2V2Ge2N", "space_group": "I4/mmm", "property": "magnetic moments under pressure", "method": {"name": "r²SCAN, from cells of slightly less and more volume with the shape and atoms relaxed, at 0 K", "program": "dft", "known_error": "In our tests of r²SCAN on three strongly magnetic metals, the net moment's fall with pressure was within 12% of the measured one in two of them, but three times too small in YFe₂, and in 29 crystals whose d ln m/d ln V was 1 or more, another meta-GGA found no magnetic order in half, and typically differed by a factor of two in the rest."}, "notes": ["The remaining notes are on the crystal's structure and ground state.", "r²SCAN can give a metal moments that are too large, or that the real one lacks, and can choose the wrong order."], "caution": "The crystal's structure or ground state is in some doubt; see the notes after the results.", "structure": {"cell": {"a": 3.984, "c": 13.903}, "sites": [["Sc", "4e", 0, 0, 0.1603], ["V", "4c", 0, 0.5, 0], ["Ge", "4e", 0, 0, 0.3648], ["N", "2a", 0, 0, 0]], "relaxed_in": "r²SCAN", "starting_structure": "a calculated one from the Alexandria database"}, "values": {"log_moment_slope_with_log_volume": 1.85, "hydrostatic_bulk_modulus_GPa": 111}, "ground_state": {"method": "r²SCAN", "program": "dft", "energy_above_hull_meV_per_atom": 50, "magnetic_order": "antiferromagnetic"}, "notes_on_the_results": {"notes": ["With 2% less and more volume (steps of 0.02 in ln V), and the shape and atoms relaxed, in the same magnetic order, the pressure changes by +2.31 and −2.11 GPa, which is a bulk modulus of 111 GPa. Each 1% of volume changes a by 0.34% and c by 0.31%.", "The integral of the spin density's size, which is 0.57 μB per atom, changes by −3.87% when squeezed and by +3.54% when stretched, so d ln m/d ln V is 1.85.", "The remaining notes are on the crystal's structure and ground state.", "In its magnetic order, a distortion strains the crystal by up to 0.7%, which is averaged out in the structure that is given."]}, "run_times": {"this_property": ["r²SCAN relaxation in a fixed cell, 6 runs (14 atoms, 420 k-points, spin-polarised): from 22 s (1 step) to 1.7 min (3 steps) on 16 vCPUs, summing to 6.2 min."]}}